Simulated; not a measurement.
{"material": "amorphous B₀.₆Hf₀.₄O₁.₀₃N₀.₄₄ on 4H-SiC", "family": "amorphous insulators on GaN and silicon carbide", "design": {"channel": "4H-SiC", "host": "B", "guest": "Hf", "share": 0.4, "nitrogen": 0.3}, "what": "one periodic stack of amorphous B₀.₆Hf₀.₄O₁.₀₃N₀.₄₄ and 4H-SiC(0001), with two interfaces", "formula": "Hf18B27C120H24N23O54Si120", "method": "Quenched from the melt with the learned potential PET-MAD, and partly relaxed in r²SCAN with the channel's inner planes held. The barriers use this stack's line-up, HSE06 edges for the channel, and dielectric-dependent PBE0 edges for the vibrating glass. The channel is two mirrored halves, whose backs are capped with hydrogen and face each other across a gap.", "check_against_measurements": {"summary": "Barriers for holes were compared with 18 photoemission values from three groups, mostly of simple oxides on GaN. A change of insulator within one group's values was 0.63 eV off, against 1.03 eV for predicting no change, but among the metal oxides alone it was hardly better than predicting no change. Barriers for electrons failed the same check (1.6 eV off, no better than no change), and oxynitrides, the interface's own dipole and the other properties are unchecked.", "properties": {"barrier for holes": {"bar": "missed, with an error in a change of 0.63 eV, where 0.5 was allowed and predicting no change gives 1.03", "least_change_taken_as_resolved": "0.65 eV"}}, "failed": {"barrier for electrons": "an error in a change of 1.63 eV, against a bar of 0.50 and 1.60 for predicting no change"}}, "known_limit": "Against 12 measured cases on GaN and SiC, ten of this method's conduction edges were within about 0.8 eV, as often high as low. MgO's was about 3 eV too low, and that of an oxide of Al and Ti 1.5 eV too high. So a change in the barrier for electrons between insulators was no better than predicting none.", "caveats": ["By our own rule, a cell is partly crystallised if its cations' strongest Bragg peak is over half a perfect crystal's. Glassy ones have 0.15 to 0.4 of it, and some lie between.", "The hybrid's gaps of these glasses can miss those of real films by about 2 eV either way. Silica's is 9.9 eV against a measured 8.9 (Afanas'ev and Stesmans, 2000), and MgO's barriers on GaN are 2.3 eV for holes and 0.1 for electrons, against a measured 1.2 and 2.8 (Supardan and colleagues, 2019)."], "quench_ps": 13.8, "partly_crystallised": false, "strongest_bragg_peak_of_the_cations": 0.148, "barriers_ev": {"electrons": 1.041, "holes": 1.501}, "r2scan_gap_at_one_k_point_ev": 2.804, "largest_force_left_ev_angstrom": 0.036, "structure_from_learned_potential": {"lattice_angstrom": [[9.228, 5.328, 0.0], [-9.228, 5.328, 0.0], [0.0, 0.0, 44.694]], "sites_fractional": [["Si", 0.0107, 0.5078, 0.6117], ["Si", 0.1681, 0.838, 0.6104], ["Si", 0.0004, 0.0019, 0.6137], ["Si", 0.1612, 0.3304, 0.6152], ["Si", 0.3338, 0.67, 0.6115], ["Si", 0.3295, 0.1661, 0.6132], ["Si", 0.5005, 0.4963, 0.6133], ["Si", 0.6565, 0.8322, 0.6151], ["Si", 0.4971, 0.0021, 0.6115], ["Si", 0.6616, 0.3343, 0.6112], ["Si", 0.8431, 0.6689, 0.6123], ["Si", 0.8306, 0.1822, 0.6149], ["C", 0.1705, 0.6723, 0.5968], ["C", 0.3321, 0.0033, 0.5982], ["C", 0.1654, 0.1685, 0.5991], ["C", 0.3328, 0.4988, 0.6006], ["C", 0.4989, 0.8356, 0.598], ["C", 0.4958, 0.3313, 0.598], ["C", 0.67, 0.6692, 0.6015], ["C", 0.8289, 0.0052, 0.6035], ["C", 0.6645, 0.1691, 0.5986], ["C", 0.8362, 0.4997, 0.5987], ["C", 0.0004, 0.8372, 0.5977], ["C", 0.0008, 0.3369, 0.5994], ["Si", 0.1672, 0.6674, 0.5556], ["Si", 0.3328, 0.0006, 0.5562], ["Si", 0.1668, 0.1673, 0.5571], ["Si", 0.3329, 0.4989, 0.5575], ["Si", 0.4999, 0.8336, 0.5563], ["Si", 0.4986, 0.3326, 0.5563], ["Si", 0.6675, 0.6675, 0.5576], ["Si", 0.8322, 0.0013, 0.5582], ["Si", 0.6669, 0.1671, 0.5565], ["Si", 0.8342, 0.4999, 0.5565], ["Si", 0.9999, 0.834, 0.5562], ["Si", 0.9999, 0.3336, 0.557], ["C", 0.1667, 0.5, 0.5428], ["C", 0.3333, 0.8333, 0.5428], ["C", 0.1667, 1.0, 0.5428], ["C", 0.3333, 0.3333, 0.5428], ["C", 0.5, 0.6667, 0.5428], ["C", 0.5, 0.1667, 0.5428], ["C", 0.6667, 0.5, 0.5428], ["C", 0.8333, 0.8333, 0.5428], ["C", 0.6667, 1.0, 0.5428], ["C", 0.8333, 0.3333, 0.5428], ["C", 0.0, 0.6667, 0.5428], ["C", 0.0, 0.1667, 0.5428], ["Si", 0.1667, 0.5, 0.5005], ["Si", 0.3333, 0.8333, 0.5005], ["Si", 0.1667, 1.0, 0.5005], ["Si", 0.3333, 0.3333, 0.5005], ["Si", 0.5, 0.6667, 0.5005], ["Si", 0.5, 0.1667, 0.5005], ["Si", 0.6667, 0.5, 0.5005], ["Si", 0.8333, 0.8333, 0.5005], ["Si", 0.6667, 1.0, 0.5005], ["Si", 0.8333, 0.3333, 0.5005], ["Si", 0.0, 0.6667, 0.5005], ["Si", 0.0, 0.1667, 0.5005], ["C", 0.1667, 0.6667, 0.4864], ["C", 0.3333, 0.0, 0.4864], ["C", 0.1667, 0.1667, 0.4864], ["C", 0.3333, 0.5, 0.4864], ["C", 0.5, 0.8333, 0.4864], ["C", 0.5, 0.3333, 0.4864], ["C", 0.6667, 0.6667, 0.4864], ["C", 0.8333, 0.0, 0.4864], ["C", 0.6667, 0.1667, 0.4864], ["C", 0.8333, 0.5, 0.4864], ["C", 0.0, 0.8333, 0.4864], ["C", 0.0, 0.3333, 0.4864], ["Si", 0.1667, 0.6667, 0.4441], ["Si", 0.3333, 0.0, 0.4441], ["Si", 0.1667, 0.1667, 0.4441], ["Si", 0.3333, 0.5, 0.4441], ["Si", 0.5, 0.8333, 0.4441], ["Si", 0.5, 0.3333, 0.4441], ["Si", 0.6667, 0.6667, 0.4441], ["Si", 0.8333, 0.0, 0.4441], ["Si", 0.6667, 0.1667, 0.4441], ["Si", 0.8333, 0.5, 0.4441], ["Si", 0.0, 0.8333, 0.4441], ["Si", 0.0, 0.3333, 0.4441], ["C", 1.0, 0.5, 0.4302], ["C", 0.1667, 0.8333, 0.4302], ["C", 0.0, 0.0, 0.4302], ["C", 0.1667, 0.3333, 0.4302], ["C", 0.3333, 0.6667, 0.4302], ["C", 0.3333, 0.1667, 0.4302], ["C", 0.5, 0.5, 0.4302], ["C", 0.6667, 0.8333, 0.4302], ["C", 0.5, 1.0, 0.4302], ["C", 0.6667, 0.3333, 0.4302], ["C", 0.8333, 0.6667, 0.4302], ["C", 0.8333, 0.1667, 0.4302], ["Si", 1.0, 0.5, 0.3878], ["Si", 0.1667, 0.8333, 0.3878], ["Si", 0.0, 0.0, 0.3878], ["Si", 0.1667, 0.3333, 0.3878], ["Si", 0.3333, 0.6667, 0.3878], ["Si", 0.3333, 0.1667, 0.3878], ["Si", 0.5, 0.5, 0.3878], ["Si", 0.6667, 0.8333, 0.3878], ["Si", 0.5, 1.0, 0.3878], ["Si", 0.6667, 0.3333, 0.3878], ["Si", 0.8333, 0.6667, 0.3878], ["Si", 0.8333, 0.1667, 0.3878], ["C", 0.1667, 0.6667, 0.3737], ["C", 0.3333, 0.0, 0.3737], ["C", 0.1667, 0.1667, 0.3737], ["C", 0.3333, 0.5, 0.3737], ["C", 0.5, 0.8333, 0.3737], ["C", 0.5, 0.3333, 0.3737], ["C", 0.6667, 0.6667, 0.3737], ["C", 0.8333, 0.0, 0.3737], ["C", 0.6667, 0.1667, 0.3737], ["C", 0.8333, 0.5, 0.3737], ["C", 0.0, 0.8333, 0.3737], ["C", 0.0, 0.3333, 0.3737], ["H", 0.1667, 0.6667, 0.3498], ["H", 0.3333, 0.0, 0.3498], ["H", 0.1667, 0.1667, 0.3498], ["H", 0.3333, 0.5, 0.3498], ["H", 0.5, 0.8333, 0.3498], ["H", 0.5, 0.3333, 0.3498], ["H", 0.6667, 0.6667, 0.3498], ["H", 0.8333, 0.0, 0.3498], ["H", 0.6667, 0.1667, 0.3498], ["H", 0.8333, 0.5, 0.3498], ["H", 0.0, 0.8333, 0.3498], ["H", 0.0, 0.3333, 0.3498], ["Si", 0.9988, 0.5088, 0.9988], ["Si", 0.1756, 0.8461, 0.0003], ["Si", 0.0015, 0.0084, 0.9979], ["Si", 0.1648, 0.3372, 0.999], ["Si", 0.3337, 0.667, 0.9988], ["Si", 0.3397, 0.1677, 0.0011], ["Si", 0.4951, 0.4903, 0.9998], ["Si", 0.6677, 0.8328, 0.0031], ["Si", 0.5098, 0.9978, 0.0001], ["Si", 0.6646, 0.3357, 0.0007], ["Si", 0.8308, 0.6736, 0.9999], ["Si", 0.8352, 0.1704, 0.9993], ["C", 0.169, 0.6726, 0.0124], ["C", 0.3421, 0.0026, 0.0147], ["C", 0.1705, 0.1706, 0.0131], ["C", 0.3337, 0.5016, 0.0129], ["C", 0.4989, 0.8303, 0.0149], ["C", 0.5002, 0.3326, 0.016], ["C", 0.6627, 0.6627, 0.0145], ["C", 0.8349, 0.0035, 0.0146], ["C", 0.6687, 0.1694, 0.0134], ["C", 0.8323, 0.5049, 0.0133], ["C", 0.0033, 0.8392, 0.0125], ["C", 0.9994, 0.3401, 0.0134], ["Si", 0.1671, 0.6676, 0.0558], ["Si", 0.3352, 0.0004, 0.0567], ["Si", 0.1671, 0.1674, 0.0557], ["Si", 0.3336, 0.5003, 0.0558], ["Si", 0.4991, 0.8325, 0.0568], ["Si", 0.4998, 0.3332, 0.0572], ["Si", 0.6656, 0.6652, 0.0566], ["Si", 0.8344, 0.0013, 0.0564], ["Si", 0.6669, 0.167, 0.0561], ["Si", 0.8332, 0.5008, 0.056], ["Si", 0.0007, 0.8347, 0.0557], ["Si", 0.9997, 0.3346, 0.0558], ["C", 0.1667, 0.5, 0.0703], ["C", 0.3333, 0.8333, 0.0703], ["C", 0.1667, 1.0, 0.0703], ["C", 0.3333, 0.3333, 0.0703], ["C", 0.5, 0.6667, 0.0703], ["C", 0.5, 0.1667, 0.0703], ["C", 0.6667, 0.5, 0.0703], ["C", 0.8333, 0.8333, 0.0703], ["C", 0.6667, 1.0, 0.0703], ["C", 0.8333, 0.3333, 0.0703], ["C", 0.0, 0.6667, 0.0703], ["C", 0.0, 0.1667, 0.0703], ["Si", 0.1667, 0.5, 0.1127], ["Si", 0.3333, 0.8333, 0.1127], ["Si", 0.1667, 1.0, 0.1127], ["Si", 0.3333, 0.3333, 0.1127], ["Si", 0.5, 0.6667, 0.1127], ["Si", 0.5, 0.1667, 0.1127], ["Si", 0.6667, 0.5, 0.1127], ["Si", 0.8333, 0.8333, 0.1127], ["Si", 0.6667, 1.0, 0.1127], ["Si", 0.8333, 0.3333, 0.1127], ["Si", 0.0, 0.6667, 0.1127], ["Si", 0.0, 0.1667, 0.1127], ["C", 0.1667, 0.6667, 0.1268], ["C", 0.3333, 0.0, 0.1268], ["C", 0.1667, 0.1667, 0.1268], ["C", 0.3333, 0.5, 0.1268], ["C", 0.5, 0.8333, 0.1268], ["C", 0.5, 0.3333, 0.1268], ["C", 0.6667, 0.6667, 0.1268], ["C", 0.8333, 0.0, 0.1268], ["C", 0.6667, 0.1667, 0.1268], ["C", 0.8333, 0.5, 0.1268], ["C", 0.0, 0.8333, 0.1268], ["C", 0.0, 0.3333, 0.1268], ["Si", 0.1667, 0.6667, 0.169], ["Si", 0.3333, 0.0, 0.169], ["Si", 0.1667, 0.1667, 0.169], ["Si", 0.3333, 0.5, 0.169], ["Si", 0.5, 0.8333, 0.169], ["Si", 0.5, 0.3333, 0.169], ["Si", 0.6667, 0.6667, 0.169], ["Si", 0.8333, 0.0, 0.169], ["Si", 0.6667, 0.1667, 0.169], ["Si", 0.8333, 0.5, 0.169], ["Si", 0.0, 0.8333, 0.169], ["Si", 0.0, 0.3333, 0.169], ["C", 1.0, 0.5, 0.183], ["C", 0.1667, 0.8333, 0.183], ["C", 0.0, 0.0, 0.183], ["C", 0.1667, 0.3333, 0.183], ["C", 0.3333, 0.6667, 0.183], ["C", 0.3333, 0.1667, 0.183], ["C", 0.5, 0.5, 0.183], ["C", 0.6667, 0.8333, 0.183], ["C", 0.5, 1.0, 0.183], ["C", 0.6667, 0.3333, 0.183], ["C", 0.8333, 0.6667, 0.183], ["C", 0.8333, 0.1667, 0.183], ["Si", 1.0, 0.5, 0.2253], ["Si", 0.1667, 0.8333, 0.2253], ["Si", 0.0, 0.0, 0.2253], ["Si", 0.1667, 0.3333, 0.2253], ["Si", 0.3333, 0.6667, 0.2253], ["Si", 0.3333, 0.1667, 0.2253], ["Si", 0.5, 0.5, 0.2253], ["Si", 0.6667, 0.8333, 0.2253], ["Si", 0.5, 1.0, 0.2253], ["Si", 0.6667, 0.3333, 0.2253], ["Si", 0.8333, 0.6667, 0.2253], ["Si", 0.8333, 0.1667, 0.2253], ["C", 0.1667, 0.6667, 0.2395], ["C", 0.3333, 0.0, 0.2395], ["C", 0.1667, 0.1667, 0.2395], ["C", 0.3333, 0.5, 0.2395], ["C", 0.5, 0.8333, 0.2395], ["C", 0.5, 0.3333, 0.2395], ["C", 0.6667, 0.6667, 0.2395], ["C", 0.8333, 0.0, 0.2395], ["C", 0.6667, 0.1667, 0.2395], ["C", 0.8333, 0.5, 0.2395], ["C", 0.0, 0.8333, 0.2395], ["C", 0.0, 0.3333, 0.2395], ["H", 0.1667, 0.6667, 0.2634], ["H", 0.3333, 0.0, 0.2634], ["H", 0.1667, 0.1667, 0.2634], ["H", 0.3333, 0.5, 0.2634], ["H", 0.5, 0.8333, 0.2634], ["H", 0.5, 0.3333, 0.2634], ["H", 0.6667, 0.6667, 0.2634], ["H", 0.8333, 0.0, 0.2634], ["H", 0.6667, 0.1667, 0.2634], ["H", 0.8333, 0.5, 0.2634], ["H", 0.0, 0.8333, 0.2634], ["H", 0.0, 0.3333, 0.2634], ["O", 0.7211, 0.9795, 0.8192], ["N", 0.0539, 0.5538, 0.6509], ["B", 0.1054, 0.1186, 0.7749], ["O", 0.4981, 0.6712, 0.8271], ["N", 0.9172, 0.6692, 0.7139], ["Hf", 0.9833, 0.3418, 0.7886], ["B", 0.5433, 0.6517, 0.8546], ["O", 0.1988, 0.2157, 0.9199], ["N", 0.6775, 0.5118, 0.6909], ["O", 0.6519, 0.2499, 0.8945], ["B", 0.7241, 0.7499, 0.9493], ["N", 0.7413, 0.5064, 0.753], ["O", 0.2082, 0.4953, 0.7729], ["O", 0.5208, 0.3432, 0.92], ["B", 0.8208, 0.5369, 0.6971], ["Hf", 0.881, 0.319, 0.8675], ["B", 0.6545, 0.3637, 0.9084], ["B", 0.8758, 0.9792, 0.7064], ["O", 0.8368, 0.1708, 0.963], ["O", 0.0159, 0.9976, 0.6493], ["N", 0.3364, 0.6783, 0.6502], ["O", 0.9728, 0.3291, 0.905], ["N", 0.5885, 0.8863, 0.9174], ["O", 0.3394, 0.9879, 0.9193], ["O", 0.3597, 0.3155, 0.7475], ["N", 0.6394, 0.7857, 0.8708], ["B", 0.4921, 0.0754, 0.7742], ["N", 0.2816, 0.1145, 0.7096], ["Hf", 0.9298, 0.6392, 0.934], ["N", 0.3142, 0.7517, 0.7921], ["Hf", 0.6567, 0.6499, 0.7215], ["N", 0.6619, 0.8257, 0.9647], ["Hf", 0.0123, 0.3372, 0.6857], ["O", 0.2722, 0.8578, 0.7039], ["B", 0.6118, 0.4435, 0.6637], ["O", 0.8937, 0.6634, 0.6479], ["Hf", 0.1068, 0.8765, 0.7289], ["O", 0.6413, 0.3393, 0.9642], ["O", 0.4728, 0.8278, 0.6924], ["Hf", 0.4074, 0.0606, 0.6824], ["O", 0.8003, 0.2337, 0.8128], ["B", 0.8878, 0.6301, 0.7457], ["O", 0.694, 0.7244, 0.9191], ["Hf", 0.372, 0.3997, 0.9029], ["B", 0.5053, 0.3219, 0.9539], ["B", 0.5036, 0.4358, 0.836], ["N", 0.049, 0.5578, 0.7969], ["O", 0.4663, 0.5813, 0.7036], ["N", 0.0065, 0.727, 0.7649], ["O", 0.5177, 0.4767, 0.6492], ["Hf", 0.8265, 0.9729, 0.8595], ["O", 0.148, 0.3438, 0.9633], ["O", 0.157, 0.3081, 0.7126], ["Hf", 0.5494, 0.0272, 0.8931], ["Hf", 0.4816, 0.8473, 0.8228], ["O", 0.5246, 0.5786, 0.7592], ["O", 0.3832, 0.3588, 0.8157], ["O", 0.3296, 0.667, 0.9618], ["B", 0.277, 0.1706, 0.7383], ["O", 0.608, 0.8137, 0.6511], ["O", 0.8403, 0.468, 0.8509], ["O", 0.3202, 0.1537, 0.6507], ["O", 0.0386, 0.0297, 0.8463], ["B", 0.3502, 0.8218, 0.7642], ["Hf", 0.5476, 0.4195, 0.7784], ["B", 0.1942, 0.6048, 0.7877], ["B", 0.3614, 0.802, 0.7107], ["O", 0.2096, 0.893, 0.9631], ["N", 0.3763, 0.1648, 0.9624], ["N", 0.8399, 0.4064, 0.6922], ["O", 0.8257, 0.246, 0.6514], ["O", 0.8779, 0.2947, 0.7502], ["N", 0.9289, 0.0262, 0.8998], ["Hf", 0.1165, 0.0445, 0.8922], ["B", 0.0297, 0.6798, 0.6518], ["O", 0.5339, 0.9736, 0.9634], ["O", 0.2376, 0.7195, 0.9175], ["N", 0.1318, 0.3115, 0.6529], ["N", 0.6574, 0.3452, 0.6499], ["O", 0.2752, 0.2306, 0.8696], ["Hf", 0.1714, 0.2419, 0.8327], ["B", 0.3143, 0.0257, 0.9501], ["O", 0.9055, 0.1105, 0.6944], ["O", 0.7406, 0.101, 0.8699], ["O", 0.3762, 0.9626, 0.7585], ["N", 0.5624, 0.0321, 0.7948], ["B", 0.2007, 0.5976, 0.6657], ["N", 0.8155, 0.6955, 0.9614], ["Hf", 0.1425, 0.1461, 0.6793], ["O", 0.3537, 0.7448, 0.7389], ["B", 0.7662, 0.3272, 0.6649], ["O", 0.0001, 0.0282, 0.9622], ["N", 0.0619, 0.1927, 0.7907], ["O", 0.4881, 0.0085, 0.6473], ["B", 0.7867, 0.5231, 0.8302], ["O", 0.0908, 0.826, 0.9081], ["O", 0.5418, 0.2192, 0.7661], ["B", 0.5953, 0.8977, 0.9496], ["Hf", 0.3173, 0.4846, 0.7335], ["O", 0.0014, 0.9669, 0.7075], ["O", 0.7513, 0.8645, 0.7162], ["O", 0.4311, 0.922, 0.8593], ["B", 0.3012, 0.6437, 0.932], ["O", 0.1861, 0.5527, 0.6949], ["N", 0.1682, 0.0609, 0.7587], ["O", 0.1495, 0.817, 0.6477], ["O", 0.7784, 0.492, 0.9098], ["B", 0.6398, 0.7977, 0.9033], ["B", 0.4759, 0.7714, 0.6647], ["B", 0.2224, 0.8374, 0.9163], ["O", 0.8823, 0.6427, 0.813], ["B", 0.7018, 0.0913, 0.8079], ["O", 0.3301, 0.5558, 0.915], ["B", 0.9847, 0.6495, 0.7936], ["Hf", 0.9971, 0.1939, 0.9358], ["N", 0.6344, 0.4603, 0.822], ["Hf", 0.715, 0.3075, 0.7337], ["O", 0.4776, 0.4394, 0.9636], ["O", 0.9934, 0.5444, 0.9623], ["O", 0.5787, 0.152, 0.7068], ["O", 0.0517, 0.3302, 0.842], ["N", 0.4907, 0.5023, 0.864]]}, "structure_after_r2scan": {"lattice_angstrom": [[9.228, 5.328, 0.0], [-9.228, 5.328, 0.0], [0.0, 0.0, 44.694]], "sites_fractional": [["Si", 0.0091, 0.5055, 0.612], ["Si", 0.1675, 0.8355, 0.6108], ["Si", 0.9996, 0.9992, 0.614], ["Si", 0.1603, 0.3271, 0.6156], ["Si", 0.3334, 0.6674, 0.6118], ["Si", 0.3291, 0.1632, 0.6135], ["Si", 0.5009, 0.4943, 0.6137], ["Si", 0.6558, 0.8295, 0.6153], ["Si", 0.497, 0.9997, 0.6118], ["Si", 0.6617, 0.3318, 0.6114], ["Si", 0.842, 0.6672, 0.6125], ["Si", 0.8301, 0.1786, 0.615], ["C", 0.1697, 0.67, 0.597], ["C", 0.3319, 0.0008, 0.5984], ["C", 0.165, 0.1659, 0.5993], ["C", 0.3328, 0.4968, 0.6008], ["C", 0.4985, 0.8336, 0.5981], ["C", 0.4956, 0.3292, 0.5982], ["C", 0.6695, 0.6674, 0.6016], ["C", 0.8284, 0.0027, 0.6035], ["C", 0.6642, 0.1668, 0.5986], ["C", 0.8349, 0.4979, 0.5987], ["C", 1.0, 0.8352, 0.5978], ["C", 0.0001, 0.3349, 0.5995], ["Si", 0.1674, 0.6672, 0.5558], ["Si", 0.3326, 0.0, 0.5564], ["Si", 0.1668, 0.1669, 0.5572], ["Si", 0.333, 0.4984, 0.5576], ["Si", 0.4997, 0.8333, 0.5565], ["Si", 0.4984, 0.332, 0.5565], ["Si", 0.6675, 0.6672, 0.5577], ["Si", 0.832, 0.0008, 0.5583], ["Si", 0.6667, 0.1666, 0.5566], ["Si", 0.834, 0.4995, 0.5566], ["Si", 1.0, 0.8338, 0.5563], ["Si", 0.9999, 0.3335, 0.5571], ["C", 0.1667, 0.5, 0.5428], ["C", 0.3333, 0.8333, 0.5428], ["C", 0.1667, 1.0, 0.5428], ["C", 0.3333, 0.3333, 0.5428], ["C", 0.5, 0.6667, 0.5428], ["C", 0.5, 0.1667, 0.5428], ["C", 0.6667, 0.5, 0.5428], ["C", 0.8333, 0.8333, 0.5428], ["C", 0.6667, 1.0, 0.5428], ["C", 0.8333, 0.3333, 0.5428], ["C", 0.0, 0.6667, 0.5428], ["C", 0.0, 0.1667, 0.5428], ["Si", 0.1667, 0.5, 0.5005], ["Si", 0.3333, 0.8333, 0.5005], ["Si", 0.1667, 1.0, 0.5005], ["Si", 0.3333, 0.3333, 0.5005], ["Si", 0.5, 0.6667, 0.5005], ["Si", 0.5, 0.1667, 0.5005], ["Si", 0.6667, 0.5, 0.5005], ["Si", 0.8333, 0.8333, 0.5005], ["Si", 0.6667, 1.0, 0.5005], ["Si", 0.8333, 0.3333, 0.5005], ["Si", 0.0, 0.6667, 0.5005], ["Si", 0.0, 0.1667, 0.5005], ["C", 0.1667, 0.6667, 0.4864], ["C", 0.3333, 0.0, 0.4864], ["C", 0.1667, 0.1667, 0.4864], ["C", 0.3333, 0.5, 0.4864], ["C", 0.5, 0.8333, 0.4864], ["C", 0.5, 0.3333, 0.4864], ["C", 0.6667, 0.6667, 0.4864], ["C", 0.8333, 0.0, 0.4864], ["C", 0.6667, 0.1667, 0.4864], ["C", 0.8333, 0.5, 0.4864], ["C", 0.0, 0.8333, 0.4864], ["C", 0.0, 0.3333, 0.4864], ["Si", 0.1667, 0.6667, 0.4441], ["Si", 0.3333, 0.0, 0.4441], ["Si", 0.1667, 0.1667, 0.4441], ["Si", 0.3333, 0.5, 0.4441], ["Si", 0.5, 0.8333, 0.4441], ["Si", 0.5, 0.3333, 0.4441], ["Si", 0.6667, 0.6667, 0.4441], ["Si", 0.8333, 0.0, 0.4441], ["Si", 0.6667, 0.1667, 0.4441], ["Si", 0.8333, 0.5, 0.4441], ["Si", 0.0, 0.8333, 0.4441], ["Si", 0.0, 0.3333, 0.4441], ["C", 1.0, 0.5, 0.4302], ["C", 0.1667, 0.8333, 0.4302], ["C", 0.0, 0.0, 0.4302], ["C", 0.1667, 0.3333, 0.4302], ["C", 0.3333, 0.6667, 0.4302], ["C", 0.3333, 0.1667, 0.4302], ["C", 0.5, 0.5, 0.4302], ["C", 0.6667, 0.8333, 0.4302], ["C", 0.5, 1.0, 0.4302], ["C", 0.6667, 0.3333, 0.4302], ["C", 0.8333, 0.6667, 0.4302], ["C", 0.8333, 0.1667, 0.4302], ["Si", 1.0, 0.5, 0.3878], ["Si", 0.1667, 0.8333, 0.3878], ["Si", 0.0, 0.0, 0.3878], ["Si", 0.1667, 0.3333, 0.3878], ["Si", 0.3333, 0.6667, 0.3878], ["Si", 0.3333, 0.1667, 0.3878], ["Si", 0.5, 0.5, 0.3878], ["Si", 0.6667, 0.8333, 0.3878], ["Si", 0.5, 1.0, 0.3878], ["Si", 0.6667, 0.3333, 0.3878], ["Si", 0.8333, 0.6667, 0.3878], ["Si", 0.8333, 0.1667, 0.3878], ["C", 0.1667, 0.6667, 0.3737], ["C", 0.3333, 0.0, 0.3737], ["C", 0.1667, 0.1667, 0.3737], ["C", 0.3333, 0.5, 0.3737], ["C", 0.5, 0.8333, 0.3737], ["C", 0.5, 0.3333, 0.3737], ["C", 0.6667, 0.6667, 0.3737], ["C", 0.8333, 0.0, 0.3737], ["C", 0.6667, 0.1667, 0.3737], ["C", 0.8333, 0.5, 0.3737], ["C", 0.0, 0.8333, 0.3737], ["C", 0.0, 0.3333, 0.3737], ["H", 0.1667, 0.6667, 0.3498], ["H", 0.3333, 0.0, 0.3498], ["H", 0.1667, 0.1667, 0.3498], ["H", 0.3333, 0.5, 0.3498], ["H", 0.5, 0.8333, 0.3498], ["H", 0.5, 0.3333, 0.3498], ["H", 0.6667, 0.6667, 0.3498], ["H", 0.8333, 0.0, 0.3498], ["H", 0.6667, 0.1667, 0.3498], ["H", 0.8333, 0.5, 0.3498], ["H", 0.0, 0.8333, 0.3498], ["H", 0.0, 0.3333, 0.3498], ["Si", 0.9974, 0.5056, 0.9991], ["Si", 0.1739, 0.8425, 0.0006], ["Si", 0.0004, 0.0053, 0.9985], ["Si", 0.1635, 0.3345, 0.9991], ["Si", 0.3325, 0.6641, 0.999], ["Si", 0.3378, 0.1642, 0.0011], ["Si", 0.4933, 0.4867, 0.9996], ["Si", 0.6671, 0.8307, 0.0029], ["Si", 0.5086, 0.995, 0.0002], ["Si", 0.6637, 0.3326, 0.0008], ["Si", 0.8292, 0.6706, 0.9998], ["Si", 0.8339, 0.1677, 0.9997], ["C", 0.168, 0.6698, 0.0126], ["C", 0.3406, 0.9995, 0.0148], ["C", 0.1696, 0.1685, 0.0132], ["C", 0.3326, 0.4989, 0.0129], ["C", 0.498, 0.8277, 0.015], ["C", 0.4992, 0.3297, 0.016], ["C", 0.6611, 0.6601, 0.0145], ["C", 0.8339, 0.001, 0.0148], ["C", 0.6675, 0.1669, 0.0136], ["C", 0.8309, 0.5022, 0.0134], ["C", 0.0019, 0.8362, 0.0127], ["C", 0.9985, 0.3376, 0.0136], ["Si", 0.167, 0.6672, 0.0558], ["Si", 0.3351, 0.9999, 0.0567], ["Si", 0.1672, 0.1671, 0.0557], ["Si", 0.3335, 0.4998, 0.0558], ["Si", 0.4989, 0.8319, 0.0567], ["Si", 0.4996, 0.3327, 0.0571], ["Si", 0.6651, 0.6645, 0.0565], ["Si", 0.834, 0.0007, 0.0564], ["Si", 0.6666, 0.1665, 0.0561], ["Si", 0.8327, 0.5003, 0.056], ["Si", 0.0003, 0.834, 0.0557], ["Si", 0.9994, 0.3342, 0.0559], ["C", 0.1667, 0.5, 0.0703], ["C", 0.3333, 0.8333, 0.0703], ["C", 0.1667, 1.0, 0.0703], ["C", 0.3333, 0.3333, 0.0703], ["C", 0.5, 0.6667, 0.0703], ["C", 0.5, 0.1667, 0.0703], ["C", 0.6667, 0.5, 0.0703], ["C", 0.8333, 0.8333, 0.0703], ["C", 0.6667, 1.0, 0.0703], ["C", 0.8333, 0.3333, 0.0703], ["C", 0.0, 0.6667, 0.0703], ["C", 0.0, 0.1667, 0.0703], ["Si", 0.1667, 0.5, 0.1127], ["Si", 0.3333, 0.8333, 0.1127], ["Si", 0.1667, 1.0, 0.1127], ["Si", 0.3333, 0.3333, 0.1127], ["Si", 0.5, 0.6667, 0.1127], ["Si", 0.5, 0.1667, 0.1127], ["Si", 0.6667, 0.5, 0.1127], ["Si", 0.8333, 0.8333, 0.1127], ["Si", 0.6667, 1.0, 0.1127], ["Si", 0.8333, 0.3333, 0.1127], ["Si", 0.0, 0.6667, 0.1127], ["Si", 0.0, 0.1667, 0.1127], ["C", 0.1667, 0.6667, 0.1268], ["C", 0.3333, 0.0, 0.1268], ["C", 0.1667, 0.1667, 0.1268], ["C", 0.3333, 0.5, 0.1268], ["C", 0.5, 0.8333, 0.1268], ["C", 0.5, 0.3333, 0.1268], ["C", 0.6667, 0.6667, 0.1268], ["C", 0.8333, 0.0, 0.1268], ["C", 0.6667, 0.1667, 0.1268], ["C", 0.8333, 0.5, 0.1268], ["C", 0.0, 0.8333, 0.1268], ["C", 0.0, 0.3333, 0.1268], ["Si", 0.1667, 0.6667, 0.169], ["Si", 0.3333, 0.0, 0.169], ["Si", 0.1667, 0.1667, 0.169], ["Si", 0.3333, 0.5, 0.169], ["Si", 0.5, 0.8333, 0.169], ["Si", 0.5, 0.3333, 0.169], ["Si", 0.6667, 0.6667, 0.169], ["Si", 0.8333, 0.0, 0.169], ["Si", 0.6667, 0.1667, 0.169], ["Si", 0.8333, 0.5, 0.169], ["Si", 0.0, 0.8333, 0.169], ["Si", 0.0, 0.3333, 0.169], ["C", 1.0, 0.5, 0.183], ["C", 0.1667, 0.8333, 0.183], ["C", 0.0, 0.0, 0.183], ["C", 0.1667, 0.3333, 0.183], ["C", 0.3333, 0.6667, 0.183], ["C", 0.3333, 0.1667, 0.183], ["C", 0.5, 0.5, 0.183], ["C", 0.6667, 0.8333, 0.183], ["C", 0.5, 1.0, 0.183], ["C", 0.6667, 0.3333, 0.183], ["C", 0.8333, 0.6667, 0.183], ["C", 0.8333, 0.1667, 0.183], ["Si", 1.0, 0.5, 0.2253], ["Si", 0.1667, 0.8333, 0.2253], ["Si", 0.0, 0.0, 0.2253], ["Si", 0.1667, 0.3333, 0.2253], ["Si", 0.3333, 0.6667, 0.2253], ["Si", 0.3333, 0.1667, 0.2253], ["Si", 0.5, 0.5, 0.2253], ["Si", 0.6667, 0.8333, 0.2253], ["Si", 0.5, 1.0, 0.2253], ["Si", 0.6667, 0.3333, 0.2253], ["Si", 0.8333, 0.6667, 0.2253], ["Si", 0.8333, 0.1667, 0.2253], ["C", 0.1667, 0.6667, 0.2395], ["C", 0.3333, 0.0, 0.2395], ["C", 0.1667, 0.1667, 0.2395], ["C", 0.3333, 0.5, 0.2395], ["C", 0.5, 0.8333, 0.2395], ["C", 0.5, 0.3333, 0.2395], ["C", 0.6667, 0.6667, 0.2395], ["C", 0.8333, 0.0, 0.2395], ["C", 0.6667, 0.1667, 0.2395], ["C", 0.8333, 0.5, 0.2395], ["C", 0.0, 0.8333, 0.2395], ["C", 0.0, 0.3333, 0.2395], ["H", 0.1667, 0.6667, 0.2634], ["H", 0.3333, 0.0, 0.2634], ["H", 0.1667, 0.1667, 0.2634], ["H", 0.3333, 0.5, 0.2634], ["H", 0.5, 0.8333, 0.2634], ["H", 0.5, 0.3333, 0.2634], ["H", 0.6667, 0.6667, 0.2634], ["H", 0.8333, 0.0, 0.2634], ["H", 0.6667, 0.1667, 0.2634], ["H", 0.8333, 0.5, 0.2634], ["H", 0.0, 0.8333, 0.2634], ["H", 0.0, 0.3333, 0.2634], ["O", 0.727, 0.9662, 0.8204], ["N", 0.0515, 0.551, 0.6511], ["B", 0.1076, 0.1023, 0.7753], ["O", 0.5028, 0.6531, 0.826], ["N", 0.9172, 0.6547, 0.7143], ["Hf", 0.9879, 0.3265, 0.7891], ["B", 0.5402, 0.6344, 0.8544], ["O", 0.1952, 0.2089, 0.9202], ["N", 0.678, 0.5048, 0.6911], ["O", 0.6474, 0.2407, 0.8938], ["B", 0.7149, 0.7382, 0.9491], ["N", 0.744, 0.4888, 0.7535], ["O", 0.2128, 0.4796, 0.7744], ["O", 0.518, 0.3339, 0.92], ["B", 0.8182, 0.5242, 0.6974], ["Hf", 0.8838, 0.3066, 0.867], ["B", 0.6507, 0.3546, 0.9078], ["B", 0.8781, 0.9699, 0.7071], ["O", 0.8359, 0.1671, 0.9634], ["O", 0.0139, 0.9934, 0.6496], ["N", 0.3345, 0.6736, 0.6506], ["O", 0.9711, 0.3187, 0.9049], ["N", 0.5764, 0.874, 0.9177], ["O", 0.3357, 0.9788, 0.9197], ["O", 0.3603, 0.3008, 0.7488], ["N", 0.624, 0.7706, 0.8711], ["B", 0.4985, 0.0603, 0.7752], ["N", 0.2841, 0.108, 0.7097], ["Hf", 0.9247, 0.6295, 0.9339], ["N", 0.3193, 0.7373, 0.7929], ["Hf", 0.6604, 0.6404, 0.7225], ["N", 0.6593, 0.8202, 0.9646], ["Hf", 0.0134, 0.3293, 0.6864], ["O", 0.2723, 0.8473, 0.7048], ["B", 0.6117, 0.4374, 0.664], ["O", 0.8924, 0.6618, 0.648], ["Hf", 0.1034, 0.8605, 0.7291], ["O", 0.6406, 0.3355, 0.9644], ["O", 0.4718, 0.8168, 0.6932], ["Hf", 0.4077, 0.052, 0.683], ["O", 0.8062, 0.2202, 0.8142], ["B", 0.8902, 0.6135, 0.7459], ["O", 0.6725, 0.7036, 0.9196], ["Hf", 0.3696, 0.3911, 0.9036], ["B", 0.5038, 0.3151, 0.9539], ["B", 0.5044, 0.4178, 0.8369], ["N", 0.0537, 0.5448, 0.7973], ["O", 0.4696, 0.5726, 0.7052], ["N", 0.0086, 0.7117, 0.7652], ["O", 0.5195, 0.4738, 0.6495], ["Hf", 0.8225, 0.9552, 0.8615], ["O", 0.1461, 0.3392, 0.9635], ["O", 0.1604, 0.3012, 0.713], ["Hf", 0.5477, 0.0183, 0.8923], ["Hf", 0.4881, 0.8316, 0.8241], ["O", 0.5297, 0.5638, 0.7602], ["O", 0.3855, 0.336, 0.8166], ["O", 0.3296, 0.664, 0.962], ["B", 0.2785, 0.1566, 0.7389], ["O", 0.6059, 0.8073, 0.6512], ["O", 0.8466, 0.459, 0.8516], ["O", 0.3193, 0.1482, 0.651], ["O", 0.0355, 0.0148, 0.8483], ["B", 0.3538, 0.8065, 0.7649], ["Hf", 0.5498, 0.4033, 0.7794], ["B", 0.1989, 0.5909, 0.7888], ["B", 0.3587, 0.7878, 0.7113], ["O", 0.2073, 0.8883, 0.9635], ["N", 0.3759, 0.159, 0.9625], ["N", 0.8363, 0.3929, 0.6929], ["O", 0.825, 0.2372, 0.6517], ["O", 0.8801, 0.2786, 0.7512], ["N", 0.9251, 0.013, 0.9013], ["Hf", 0.1144, 0.0341, 0.8935], ["B", 0.0276, 0.6767, 0.6523], ["O", 0.5327, 0.9699, 0.9637], ["O", 0.2324, 0.7102, 0.918], ["N", 0.1299, 0.3048, 0.6532], ["N", 0.6569, 0.3384, 0.6503], ["O", 0.2753, 0.2174, 0.8707], ["Hf", 0.1728, 0.2251, 0.8335], ["B", 0.3136, 0.0192, 0.9503], ["O", 0.9073, 0.1018, 0.6956], ["O", 0.7413, 0.0888, 0.8708], ["O", 0.3854, 0.9486, 0.7593], ["N", 0.5684, 0.0171, 0.7959], ["B", 0.1975, 0.5925, 0.6658], ["N", 0.8108, 0.6879, 0.961], ["Hf", 0.1439, 0.1393, 0.6795], ["O", 0.348, 0.7261, 0.7393], ["B", 0.764, 0.3171, 0.6653], ["O", 0.9995, 0.0235, 0.9628], ["N", 0.0633, 0.1752, 0.7915], ["O", 0.4892, 0.0026, 0.6477], ["B", 0.7894, 0.5088, 0.8307], ["O", 0.0865, 0.8171, 0.9087], ["O", 0.5467, 0.2048, 0.7677], ["B", 0.5893, 0.8897, 0.9497], ["Hf", 0.3224, 0.4722, 0.7352], ["O", 0.0031, 0.9563, 0.7076], ["O", 0.7547, 0.8559, 0.7178], ["O", 0.4311, 0.9097, 0.8592], ["B", 0.2994, 0.6374, 0.9322], ["O", 0.1826, 0.5458, 0.6948], ["N", 0.1711, 0.0447, 0.7591], ["O", 0.1487, 0.8141, 0.6482], ["O", 0.7738, 0.4838, 0.9097], ["B", 0.6204, 0.7796, 0.9037], ["B", 0.474, 0.7646, 0.665], ["B", 0.2183, 0.8287, 0.9168], ["O", 0.8832, 0.627, 0.8129], ["B", 0.7069, 0.0773, 0.8092], ["O", 0.3278, 0.5488, 0.9153], ["B", 0.9871, 0.6343, 0.7938], ["Hf", 0.9948, 0.1861, 0.9366], ["N", 0.6367, 0.4445, 0.8235], ["Hf", 0.7178, 0.2917, 0.7347], ["O", 0.4739, 0.4324, 0.9636], ["O", 0.9895, 0.5393, 0.9628], ["O", 0.5769, 0.1399, 0.7078], ["O", 0.0577, 0.3178, 0.8425], ["N", 0.4889, 0.4862, 0.8643]]}, "definitions": "The barrier for holes is the channel's valence edge less the insulator's, and that for electrons is the insulator's conduction edge less the channel's. By our own rule, the glass's valence edge passes over one filled level for every 20 anions, which in oxides usually puts it 0.2 to 0.7 eV under the highest, and with nitrogen can put it further. Its conduction edge passes over up to as many empty levels that are spread over fewer than ten atoms.", "run_times": ["r²SCAN and HSE06 on the channel's crystal (8 atoms): 8 s on 16 vCPUs (Intel Xeon).", "melt, quench and vibrations of the glass with PET-MAD, 6 runs (124 atoms): 1,481 to 2,968 s each on 4 vCPUs (AMD EPYC, Intel Xeon).", "r²SCAN relaxation of the glass in the DFT code, 6 runs (124 atoms): 357 to 1,011 s each on 16 vCPUs (Intel Xeon).", "levels of the glass in the DFT code, once with HSE06 and twice with dielectric-dependent PBE0, 6 runs (124 atoms): 617 to 1,499 s each on 16 vCPUs (Intel Xeon).", "melt and quench of the insulator on the channel with PET-MAD, 10 runs (290 atoms): 651 to 3,764 s each on 16 vCPUs (AMD EPYC, Intel Xeon).", "r²SCAN relaxation of the stack in the DFT code, 10 runs (386 atoms): 271 to 754 s each on 16 vCPUs (Intel Xeon)."]}